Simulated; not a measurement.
{"formula": "Rb3AuCl2", "space_group": "I4/mmm", "property": "band gap", "method": {"name": "HSE06, without phonons or spin–orbit coupling, but for the values that name the coupling", "program": "dft", "known_error": "In our tests on 150 semiconductors to which it gave 1 to 4 eV, HSE06 missed the measured gap by 0.3 eV on average, and was up to about 1 eV too narrow in ionic ones."}, "notes": ["The change that spin–orbit coupling makes to the gap is from HSE06 made self-consistent with it.", "In our tests on 16 gaps under 4 eV, HSE06 with the coupling was 0.2 eV narrower than measured on average, and it can be 1 eV narrower in an ionic crystal.", "Coordinates of k are in the reciprocal axes of the conventional cell."], "values": {"band_gap_eV": 3.38, "gap_type": "direct", "valence_top_at": "zone-boundary point k = (0.5, 0, 0.5)", "conduction_bottom_at": "zone-boundary point k = (0.5, 0, 0.5)", "least_direct_gap_eV": 3.38, "band_gap_with_spin_orbit_eV": 3.31, "least_direct_gap_with_spin_orbit_eV": 3.31}, "structure": {"cell": {"a": 4.701, "c": 19.942}, "sites": [["Rb", "2a", 0, 0, 0], ["Rb", "4e", 0, 0, 0.3298], ["Au", "2b", 0, 0, 0.5], ["Cl", "4e", 0, 0, 0.1663]], "relaxed_in": "r²SCAN+rVV10", "starting_structure": "a calculated one from the Alexandria database"}, "ground_state": {"method": "r²SCAN+rVV10", "program": "dft", "energy_above_hull_meV_per_atom": 51, "band_gap_eV": 3.12, "band_gap_with_spin_orbit_eV": 3.03, "magnetic_order": "none"}, "run_times": {"this_property": ["HSE06 single point with band energies, 2 runs (6 atoms, 25 k-points): 5 s (bands at 1 k-point) and 7 s (bands at 4 k-points) on 16 vCPUs (Intel Xeon).", "HSE06+SOC single point with band energies (6 atoms, 25 k-points, bands at 1 k-point): 38 s on 16 vCPUs (Intel Xeon).", "Together these used 13 vCPU-minutes."]}}